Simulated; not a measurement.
{"formula": "RbAuI3", "space_group": "C2/m", "property": "relaxed structure and ground state", "method": {"name": "rVV10", "program": "VASP 6.6.1", "in_general": "The crystal is relaxed with density functional theory in VASP, a plane-wave PAW code, using rVV10, a nonlocal van der Waals functional, with spin. DFT starts from a learned potential's guess (PET-MAD or PET-OMat) where that lies near the starting structure, and from the starting structure too where the guess goes far. A few collinear magnetic orders are tried wherever a moment survives, and the relaxation keeps the starting symmetry unless such an order lowers it. All this is at 0 K, for perfectly ordered crystals, without zero-point energy, spin–orbit coupling or a Hubbard U. VASP gives the energies, forces and stresses, and our own optimiser moves the atoms and the cell, with the stress corrected for the finite cutoff.", "caveats": ["Spin–orbit coupling, which is left out, may narrow or close this gap. In our tests on 207 iodides, pooled over methods from PBE and r²SCAN to hybrids and G₀W₀, it took 0.2 eV off the gap in the median, and up to 0.5."]}, "structure": {"cell": {"a": 13.252, "b": 7.966, "c": 8.77, "beta": 118}, "sites": [["Rb", "4i", 0.2211, 0, 0.7195], ["Au", "2a", 0, 0, 0], ["Au", "2d", 0, 0.5, 0.5], ["I", "4i", 0.2269, 0, 0.1411], ["I", "8j", 0.0428, 0.2593, 0.3144]], "relaxed_in": "rVV10", "starting_structure": "a measured one from the Crystallography Open Database", "before_relaxation": {"space_group": "C2/m", "cell": {"a": 13.594, "b": 7.932, "c": 8.725, "beta": 119.74}, "sites": [["Rb", "4i", 0.2328, 0, 0.7357], ["Au", "2a", 0, 0, 0], ["Au", "2d", 0, 0.5, 0.5], ["I", "4i", 0.2172, 0, 0.1493], ["I", "8j", 0.0357, 0.2656, 0.3177]]}}, "values": {"volume_Å3_per_atom": 40.87, "density_g_per_cm3": 5.39, "formation_energy_eV_per_atom": -0.66, "band_gap_eV": 0.45, "least_direct_gap_eV": 0.48, "magnetic_order": "none"}, "measured": ["Measured at 295 K: a = 13.594 Å, b = 7.932 Å, c = 8.725 Å and β = 119.74° (Matsushita et al., Acta Crystallographica E, 2005; COD 2206809). The relaxed volume is 0.1% larger. In the measured cell, the relaxed fractional coordinates put every atom within 0.18 Å of its measured place. One Au atom's 4 nearest I in the measured crystal lie at a mean of 2.64 Å, and in the relaxed one the same atoms lie at a mean of 2.74 Å. Either the calculation or the measurement may be at fault, since published coordinates are often much less sure than the cell."], "notes_on_the_results": {"notes": ["Relaxed RbAuI₃: space group C2/m, 10 atoms in the primitive cell, 40.87 Å³ per atom, 5.39 g/cm³", "Neighbours: Rb has 9 I at 3.66 to 4.13 Å. Au1 has 6 I (2 at 2.66 and 4 at 3.27 Å, the nearest two 180° apart). Au2 has 6 I (4 at 2.74 and 2 at 3.51 Å) [AuI₄ square]. I1 has 2 Au at 2.66 and 3.51 Å and 3 Rb (1 at 3.66 and 2 at 4.13 Å). I2 has 2 Au at 2.74 and 3.27 Å (160° apart) and 3 Rb (1 at 3.80, 1 at 3.82 and 1 at 3.95 Å).", "Formation energy: −0.660 eV per atom, from bcc Rb (space group Im-3m), fcc Au (space group Fm-3m) and solid I₂ (space group Cmce).", "Magnetism: no moments survive from a start with parallel spins.", "Band gap (rVV10): 0.45 eV, indirect, from a point near k = (0.58, 0, −0.46) to the zone-boundary point k = (0.5, 0.5, 0). The least direct gap is 0.48 eV, at a point near k = (0, 0.5, 0). Spin–orbit coupling, which is left out, may narrow or close this gap. In our tests on 207 iodides, pooled over methods from PBE and r²SCAN to hybrids and G₀W₀, it took 0.2 eV off the gap in the median, and up to 0.5. Here k is in the reciprocal axes of the conventional cell."]}, "run_times": {"this_calculation": ["VASP, rVV10 single point, 2 runs (10 atoms): 59 s (16 k-points, spin-polarised, light settings) and 6.7 min (4×4×4 k-mesh) on 16 vCPUs.", "The learned potential PET-OMat, finite-difference Hessian to precondition DFT's relaxation, 2 runs (10 atoms): 12 to 13 s each on 4 vCPUs (AMD EPYC).", "VASP, rVV10 relaxation, 2 runs (10 atoms): 6.4 min (60 k-points, 3 steps) and 9.7 min (24 k-points, 8 steps) on 16 vCPUs (AMD EPYC).", "VASP, rVV10 single point with band energies (10 atoms, 60 k-points, bands at 140 k-points): 9.3 min on 16 vCPUs (AMD EPYC).", "Together these used 8.9 vCPU-hours."]}}